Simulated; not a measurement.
{"formula": "SrCaGa4O8", "space_group": "Imm2", "property": "Bader charges", "method": {"name": "r²SCAN, with Bader's analysis of the density", "program": "our DFT code", "known_error": "In our tests on over 100 crystals, our DFT code's and VASP's mean charges of an element differed by 0.01 e in the median, and by about 0.3 e at most, in perchlorates, where our DFT code's match a calculation with all the electrons."}, "notes": ["A Bader charge is not an oxidation state: in a salt it's usually smaller, and in an alloy it also counts how the atoms share the space.", "Our own script averages the atoms' charges, and gives any maximum of the density on a bond between two like atoms of a non-metal or metalloid to those atoms.", "The remaining notes are on the crystal's structure and ground state.", "The gap in r²SCAN is typically 20 to 30% too narrow, by our tests."], "values": {"mean_charges_e": {"Sr": 1.69, "Ca": 1.63, "Ga": 1.9, "O": -1.36}, "mean_basin_volumes_Å3": {"Sr": 18.5, "Ca": 11.9, "Ga": 8.8, "O": 15.4}}, "structure": {"cell": {"a": 8.07, "b": 9.107, "c": 5.145}, "sites": [["Sr", "2a", 0, 0, 0], ["Ca", "2b", 0, 0.5, 0.4374], ["Ga", "8e", 0.2124, 0.333, 0.9683], ["O", "4c", 0.1871, 0, 0.5943], ["O", "4d", 0, 0.3252, 0.0955], ["O", "8e", 0.2104, 0.3398, 0.6103]], "relaxed_in": "r²SCAN", "starting_structure": "a calculated one, made by putting other elements into a structure from the Materials Project or the Crystallography Open Database and relaxing it with the learned potential PET-OMat"}, "ground_state": {"method": "r²SCAN", "program": "our DFT code", "energy_above_hull_meV_per_atom": 12, "magnetic_order": "none"}, "run_times": {"this_property": ["Our DFT code, r²SCAN single point with Bader charges (14 atoms, 256 k-points): 24 s on 4 vCPUs (AMD EPYC)."]}}